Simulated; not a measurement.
{"property": "binding of a point defect to a dislocation", "host": "GaAs", "host_structure": "zinc-blende", "dislocation": "perfect 60° dislocation", "burgers_vector": "1/2⟨110⟩, 4.01 Å long", "line": "⟨110⟩", "glide_plane": "{111}", "core": "Ga core", "form": "glide set, with a 5/7 ring and a single period (rings as seen along the line)", "defect": "Se in place of As", "series": ["Substitutes for As, and its vacancy, at the perfect 60° dislocation (Ga core) in GaAs, by defect", "Se in place of As at the dislocations of GaAs, by dislocation"], "definition": "The defect's energy in the perfect crystal less that at its best place found at the core, each over the same cell without it, so that a positive value means attraction. The defect is defined by the atoms added and removed, and may take any shape. The main value has the Fermi level at the middle of each method's own gap, and on each side the charge that HSE06 makes stable there, among those found. The cores' own bands keep their filling.", "cell": "A periodic cell of 576 atoms, 16.0 Å long along the line, has two straight dislocations of opposite sign. Each lies 20 Å from the nearest other, and the cell was strained to cancel its mean stress, except along the line. They were begun undissociated, and the cell is too small for widely split partials. The two cores are chemically unlike, and can carry opposite charges, which shifts each one's electrostatic potential. One dislocation takes the defect.", "method": "Plane-wave PAW DFT in our DFT code, at 0 K, with no vibrations or spin–orbit coupling. Every run has a cutoff of 330 eV (the middle of its fade, and below the program's default for many elements), with our DFT code's larger frozen core for As, and Gaussian smearing of 0.01 eV. r²SCAN relaxed the structures, at its own lattice. The values in HSE06 and a dielectric-dependent r²SCAN hybrid (8.6% exact exchange, which is 1/ε∞ in r²SCAN) are single points on those. Each supercell's energy follows our DFT code's search for lower electronic states, magnetic ones included. The reference is a perfect supercell of 576 atoms with the same length along the line. Forces are under 0.02 eV/Å, at the k-point (¼, ¼, ¼). Charged cells have Kumagai and Oba's correction, with r²SCAN's static permittivity (a mean of 13.7), and the two cells are aligned by the potential at the atoms farthest from the cores. A charge counts only where our own test finds its carriers bound to the defect, and not spread through the cell or along a core. A carrier that only a hybrid's own relaxation would trap is missed.", "search": "At the core the learned potential PET-MAD made 57 relaxations, from unlike sites and from random leaps. At each charge of the main search another learned potential relaxed 36 starts. DFT relaxed 21 structures: the lowest of those and some sites picked for their strain or bonding, and at other charges its own lowest and some with a bond opened. The perfect crystal was searched likewise, with 3 in DFT.", "known_errors": "This kind of calculation missed its small check against measurements. In Si, r²SCAN binds neutral O 44% and neutral B 90% more strongly than measured, and neutral Au 53% more weakly, though measurements average over sites. A weaker check of sites, mostly against images of nitride alloys, passed with 9 of 10: in eight cases in GaN, AlN and diamond (four from one experiment) r²SCAN puts the solute on the observed side of the core, as its size alone would, and in GaN it picks the dislocation that gathers more Al, but not the one that gathers more Mg. Binding energies in other hosts, and the charge levels, are unchecked. In 15 repeats, a cell with 1.8 times the atoms changed r²SCAN's binding by 0.025 eV (3%) on average, and by up to 0.08 eV (20%) for a charged dopant in GaAs. In 5, a longer line changed it by 0.016 eV (1%) on average. In 29 random cases, two searches from different seeds, one twice as wide and neither with exchanges of atoms, gave main values within 0.05 eV in 25. For a vacancy and an interstitial in SiC they differed by 0.6 and 0.7 eV (19 and 66%). In 6 cases the energy at some charge differed by over 0.1 eV, so the other charges and the levels are less sure. On 67 bindings in 14 semiconductors, r²SCAN in VASP differed by 0.024 eV (2%) on average, and at most by 0.18 eV (43%), for Cu in InP. That leaves out five in which VASP ended in another spin state, and those in which it gave no value. In 58 tests of r²SCAN, PBEsol and RPBE on small cells, these settings gave forces within 0.5% of those at 600 eV with the default cores.", "doubts": ["A charged defect's binding here includes the electrostatic potential of a charged line, which depends on the distance to the other core, and in a real crystal on its screening."], "charge": {"at_the_core": 1, "in_the_perfect_crystal": 1}, "binding_energy_eV": {"r²SCAN": 0.23, "HSE06": 0.22, "dielectric-dependent r²SCAN hybrid": 0.23}, "agreement": "All find attraction. They span 0.01 eV, or 4% of their mean size.", "by_charge": {"+1": {"r²SCAN at the core": "4 Ga at 2.48–2.57 Å, 0.0 μB", "r²SCAN in the perfect crystal": "4 Ga at 2.56–2.57 Å, 0.0 μB", "binding_eV": {"r²SCAN": 0.23, "HSE06": 0.22}}, "0": {"r²SCAN at the core": "4 Ga at 2.46–2.77 Å, 1.0 μB", "r²SCAN in the perfect crystal": "leaves electrons in a band"}, "−1": {"r²SCAN at the core": "3 Ga at 2.45–2.51 Å, 0.0 μB", "r²SCAN in the perfect crystal": "leaves electrons in a band"}, "−3": {"r²SCAN at the core": "leaves electrons in a band", "r²SCAN in the perfect crystal": "not calculated"}}, "charge_levels": {"about": "Transitions between the charges that count, in eV above the perfect crystal's valence edge, so with no shallow, hydrogen-like ones. HSE06 has only the charges that r²SCAN makes stable, or nearly so, in or near its gap, at the core or in the crystal. The core's are given only within the window in which the clean core stays neutral, as judged by the clean array's bands and by opening or forming a bond to trap two carriers, with like trials of one.", "r²SCAN": {"crystal's_gap": 0.96, "in_the_perfect_crystal": "none found", "window": [0.16, 0.72], "at_the_core": {"+1/−1": 0.61}, "binding_eV_with_the_Fermi_level_at_the_window's_ends": [0.23, 0.46]}, "HSE06": {"crystal's_gap": 1.36, "in_the_perfect_crystal": "none found", "window": [0.17, 1.08], "at_the_core": {"+1/−1": 0.86}, "binding_eV_with_the_Fermi_level_at_the_window's_ends": [0.22, 0.67]}}, "by_place": {"about": "r²SCAN's binding at each unlike place that it relaxed, with the charge +1 there and in the perfect crystal.", "columns": ["x from the core's middle (Å)", "y", "the clean site's volume (% over the crystal's)", "nearest atoms", "binding (eV)"], "rows": [[2.7, 3.2, -4.8, "4 Ga at 2.48–2.57 Å", 0.23], [-0.5, 3.2, -5.9, "4 Ga at 2.49–2.55 Å", 0.12], [-9.8, 9.5, 0.2, "4 Ga at 2.56–2.58 Å", -0.04, "between the dislocations"], [-0.2, -3.4, 15.2, "3 Ga at 2.50–2.61 Å", -0.09], [-3.8, -3.6, 4.0, "4 Ga at 2.56–2.70 Å", -0.09], [-2.2, -0.3, 2.1, "4 Ga at 2.43–2.73 Å", -0.12]]}, "structures_in_r²SCAN": {"about": "Of the main states. Atoms are given in Å from the guest, with z along the line, and at the core y normal to {111}. The crystal's nearest neighbours are 2.45 Å apart. A Löwdin charge depends on its basis, and suits only a comparison of the two places.", "clean_core": {"period_ang": 4.01, "in_8.02_ang_of_line": {"rings_of_3_4_5_or_7_atoms": {"5": 2, "7": 6}, "atoms_without_their_four_usual_neighbours": {"Ga bonded to 2 As and 1 Ga": 2, "Ga bonded to 3 As and 1 Ga": 2}}, "shortest_and_longest_bonds_ang": {"Ga–As": [2.38, 2.65], "Ga–Ga": [2.42, 2.42]}, "least_and_greatest_bond_angle_deg": [93, 143]}, "at_the_core": {"ang_from_the_core's_middle": 4.2, "side": "the extra half-plane's (compressed)", "clean_site's_Voronoi_volume_percent_over_the_crystal's": -4.8, "clean_site's_neighbours": {"Ga": 4}, "electron's_potential_energy_at_the_clean_site_over_the_far_atoms'_eV": 0.24, "nearest_atoms": "4 Ga at 2.48–2.57 Å", "ang_off_its_site": 0.02, "host_atoms_that_moved_over_0.3_bonds": 0, "Lowdin_charge_e": 0.02, "moment_added_to_the_cell_muB": 0.0, "charge_correction_eV": 0.06, "atoms": ["Se 0.00 0.00 0.00", "Ga -1.05 0.90 -2.06", "Ga 2.38 0.74 -0.14", "Ga -0.65 -2.46 -0.23", "Ga -1.08 0.93 2.14", "As -3.27 0.04 -1.83", "Ga -2.93 -2.17 -0.96", "As 3.29 -0.23 1.86", "As 0.34 -3.40 1.75", "As -3.28 0.00 2.15", "As -1.02 3.28 -1.92", "As 2.37 3.15 -0.05", "As 3.30 -0.23 -2.16", "As 0.03 -0.02 4.02", "As -1.02 3.30 2.07", "As 0.03 -0.03 -4.03", "As 0.35 -3.42 -2.27", "Ga 2.76 -2.65 1.70"]}, "in_the_perfect_crystal": {"nearest_atoms": "4 Ga at 2.56–2.57 Å", "ang_off_its_site": 0.0, "host_atoms_that_moved_over_0.3_bonds": 0, "Lowdin_charge_e": 0.0, "moment_added_to_the_cell_muB": 0.0, "charge_correction_eV": 0.06, "atoms": ["Se 0.00 0.00 0.00", "Ga 2.42 0.86 0.00", "Ga -1.21 0.85 2.09", "Ga -1.21 0.86 -2.09", "Ga 0.00 -2.57 0.00", "As -1.15 3.29 2.00", "As -3.49 -0.01 -2.00", "As -3.49 -0.01 2.00", "As -1.15 3.29 -2.00", "As 3.47 -0.01 -2.02", "As -2.33 -3.27 0.00", "As 0.01 -0.01 -4.02", "As 0.01 -0.01 4.02", "As 3.47 -0.01 2.02", "As 2.31 3.29 0.00", "As 1.17 -3.27 2.02", "As 1.17 -3.27 -2.02"]}}, "run_times": ["r²SCAN relaxation of the host alone in the dipole's cell, with a search for lower electronic states, in our DFT code (576 atoms): 45 s on one H200.", "a search of a defect's sites and shapes, with the learned potential PET-MAD, 2 runs (576 atoms): 148 to 237 s each on 16 vCPUs (AMD EPYC).", "r²SCAN relaxation of the defect in the dipole's cell, with a search for lower electronic states, in our DFT code, 21 runs (576 atoms): 51 to 127 s each on one H100.", "relaxations with a learned potential, and not DFT, 7 runs (576 atoms): 3 to 10 s each on one shared H100.", "r²SCAN relaxation of the host after the guest has left, in the dipole's cell, with a search for lower electronic states, in our DFT code, 2 runs (576 atoms): 53 to 66 s each on one H100.", "HSE06 single point of the defect in the dipole's cell, with a search for lower electronic states, in our DFT code, 3 runs (576 atoms): 124 to 125 s each on one H100.", "HSE06 single point of the host alone in the dipole's cell, with a search for lower electronic states, in our DFT code (576 atoms): 92 s on one H200.", "r²SCAN relaxation of carriers that the clean core traps, in the dipole's cell, with a search for lower electronic states, in our DFT code, 5 runs (576 atoms): 67 to 129 s each on one H100.", "r²SCAN relaxation of carriers that the clean core traps, in the dipole's cell, with a search for lower electronic states, in our DFT code (576 atoms): 73 s on one H200.", "dielectric-dependent r²SCAN hybrid single point of the defect in the dipole's cell, with a search for lower electronic states, in our DFT code (576 atoms): 150 s on one H100.", "dielectric-dependent r²SCAN hybrid single point of the host alone in the dipole's cell, with a search for lower electronic states, in our DFT code (576 atoms): 111 s on one H200.", "r²SCAN relaxation of the host alone in the perfect supercell, with a search for lower electronic states, in our DFT code (576 atoms): 41 s on one H100.", "r²SCAN relaxation of the defect in the perfect supercell, with a search for lower electronic states, in our DFT code, 3 runs (576 atoms): 50 to 105 s each on one H100.", "HSE06 single point of the defect in the perfect supercell, with a search for lower electronic states, in our DFT code (576 atoms): 120 s on one H100.", "HSE06 single point of the host alone in the perfect supercell, with a search for lower electronic states, in our DFT code (576 atoms): 87 s on one H200.", "dielectric-dependent r²SCAN hybrid single point of the defect in the perfect supercell, with a search for lower electronic states, in our DFT code (576 atoms): 144 s on one H100.", "dielectric-dependent r²SCAN hybrid single point of the host alone in the perfect supercell, with a search for lower electronic states, in our DFT code (576 atoms): 114 s on one H200."]}